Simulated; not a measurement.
{"formula": "PbBiPuO6", "space_group": "P-31c", "property": "Bader charges", "method": {"name": "r²SCAN+U (U = 1 eV on Pu), with Bader's analysis of the density", "program": "our DFT code", "known_error": "In our tests on over 100 crystals, our DFT code's and VASP's mean charges of an element differed by 0.01 e in the median, and by about 0.3 e at most, in perchlorates, where our DFT code's match a calculation with all the electrons."}, "notes": ["A Bader charge is not an oxidation state: in a salt it's usually smaller, and in an alloy it also counts how the atoms share the space.", "Our own script averages the atoms' charges, and gives any maximum of the density on a bond between two like atoms of a non-metal or metalloid to those atoms.", "The values leave out spin–orbit coupling.", "The remaining notes are on the crystal's structure and ground state.", "With spin–orbit coupling a gap in r²SCAN+U is usually too narrow, so it needn't be nearer the real one than the gap without.", "r²SCAN+U can choose the wrong magnetic order, or give one to a crystal that really has none."], "caution": "The crystal's structure or ground state is in some doubt; see the notes after the results.", "values": {"mean_charges_e": {"Pb": 1.54, "Bi": 2.01, "Pu": 2.71, "O": -1.04}, "mean_basin_volumes_Å3": {"Pb": 22.5, "Bi": 18.9, "Pu": 13.3, "O": 15.5}}, "structure": {"cell": {"a": 5.89, "c": 9.848}, "sites": [["Pb", "2b", 0, 0, 0], ["Bi", "2c", "1/3", "2/3", 0.25], ["Pu", "2d", "2/3", "1/3", 0.25], ["O", "12i", 0.042, 0.3852, 0.6385]], "relaxed_in": "r²SCAN+U (U = 1 eV on Pu)", "starting_structure": "a calculated one from the Alexandria database"}, "ground_state": {"method": "r²SCAN+U", "program": "our DFT code", "energy_above_hull_meV_per_atom": 178, "magnetic_order": "antiferromagnetic"}, "notes_on_the_results": {"notes": ["The remaining notes are on the crystal's structure and ground state.", "The ground state's moments on plutonium are the spins alone, without the orbital moments that spin–orbit coupling brings. The real moments on plutonium, and their order, may be quite different, or they may vanish.", "The ground state's band edges weren't searched for again with spin–orbit coupling, so its gap with that may be too wide."]}, "run_times": {"this_property": ["Our DFT code, r²SCAN+U single point with Bader charges (36 atoms, 96 k-points, spin-polarised): 3.8 min on 16 vCPUs (Intel Xeon)."]}}